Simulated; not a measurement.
{"formula": "Ti3CO2", "space_group": "Fddd", "property": "relaxed structure and formation energy", "method": {"name": "r²SCAN", "program": "dft", "known_error": "On oxides and halides in our tests, it missed measured formation enthalpies by 0.07 eV per atom and volumes by 1% on average. Its competing phases and elements may have used any of our builds. Put on one zero, their energies agreed within 0.13 meV per atom in nine of ten, but about one magnetic run in fifty ended in another state."}, "notes": ["A learned potential took the relaxation's first steps, and DFT finished it. No distortion of lower symmetry was looked for, except any that an order of spins or orbitals brings, so the crystal may be unstable against one.", "The hull is built from a list of measured and predicted phases of these elements, in the same method. Most of those were relaxed by a learned potential and then loosely by DFT, which in a few left the potential's cell as it was.", "In our tests the cohesive energies of 22 transition metals missed by 0.4 eV per atom on average, and a compound carries its elements' errors in proportion.", "The states at the Fermi level are averaged over about 0.1 eV.", "A label such as Ti1 counts that element's sites, in the structure's order.", "The formation energy is relative to ω-Ti (lower in r²SCAN than its usual form), graphite and O₂ molecules.", "Our list of phases has no other structure of this formula, so none was compared."], "values": {"formation_energy_eV_per_atom": -2.189, "energy_above_hull_meV_per_atom": 51, "cohesive_energy_eV_per_atom": 6.75, "band_gap_eV": 0.0, "states_at_fermi_level_per_eV_per_atom": 0.4, "unenhanced_sommerfeld_coefficient_mJ_per_K2_per_mol_of_atoms": 0.94, "density_g_per_cm3": 5.23, "volume_Å3_per_atom": 9.93, "magnetic_order": "none", "dimensions_of_bonding": 3, "is_polar": false, "nearest_neighbours_Å": {"Ti–C": 2.06, "Ti–O": 2.15}, "neighbours": {"Ti1": "2 C at 2.06 Å, 4 O (2 at 2.15 and 2 at 2.23 Å) and 1 Ti at 2.78 Å [TiC₂O₄ octahedron, angles 84 to 95°]", "Ti2": "2 C at 2.06 Å and 4 O at 2.16 to 2.24 Å [TiC₂O₄ octahedron, angles 85 to 95°]", "C": "6 Ti at 2.06 Å", "O1": "6 Ti (2 at 2.15, 2 at 2.16 and 2 at 2.23 Å)", "O2": "6 Ti (2 at 2.18, 2 at 2.23 and 2 at 2.24 Å)"}, "lowest_mixture_of_other_formulas": [{"formula": "Ti2CO", "space_group": "R-3m", "share_of_atoms": 0.667, "formation_energy_eV_per_atom": -1.957, "structure_is_from": "our own calculations"}, {"formula": "TiO", "space_group": "P-62m", "share_of_atoms": 0.333, "formation_energy_eV_per_atom": -2.804, "structure_is_from": "the Materials Project"}], "energy_above_that_mixture_meV_per_atom": 51}, "structure": {"origin_choice": 2, "cell": {"a": 6.103, "b": 8.594, "c": 18.168}, "sites": [["Ti", "16e", 0.3524, 0.125, 0.125], ["Ti", "32h", 0.114, 0.3645, 0.2117], ["C", "16g", 0.125, 0.125, 0.0414], ["O", "16g", 0.125, 0.125, 0.376], ["O", "16g", 0.125, 0.125, 0.5431]], "relaxed_in": "r²SCAN", "before_relaxation": {"source": "a calculated one from the Alexandria database", "space_group": "Fddd", "origin_choice": 2, "cell": {"a": 6.133, "b": 8.64, "c": 18.309}, "sites": [["Ti", "16e", 0.3524, 0.125, 0.125], ["Ti", "32h", 0.114, 0.3648, 0.2118], ["C", "16g", 0.125, 0.125, 0.0416], ["O", "16g", 0.125, 0.125, 0.3755], ["O", "16g", 0.125, 0.125, 0.5428]]}}, "notes_on_the_results": {"notes": ["Through its 2 C and 4 O, each Ti shares edges with 12 Ti, and corners with 6 Ti (Ti–C/O–Ti 176 to 179°).", "The relaxed crystal is itself among the listed phases, one from Alexandria.", "No lower state came from starting with parallel or opposed spins."]}, "run_times": {"relaxation_and_ground_state": ["The learned potential PET-MAD, first guess at the structure, which DFT may not use (24 atoms): 17 s on 4 vCPUs (AMD EPYC).", "r²SCAN single point, 9 runs: from 18 s (24 atoms, 135 k-points, light settings) to 72 s (24 atoms, 135 k-points, spin-polarised, light settings) on 4 vCPUs, summing to 6.3 min.", "r²SCAN single point, 6 runs (24 atoms): from 7 s to 19 s (both of those: 135 k-points, spin-polarised, light settings) on 16 vCPUs, summing to 73 s.", "r²SCAN relaxation, 2 runs (24 atoms): 9 s (144 k-points, 6 steps) and 14 s (384 k-points, 4 steps) on 16 vCPUs (AMD EPYC).", "r²SCAN single point with band energies (24 atoms, 189 k-points, bands at 163 k-points): 12 s on 16 vCPUs (AMD EPYC).", "Together these used 55 vCPU-minutes."]}}